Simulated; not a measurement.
{"reaction": "[MoO₂(OH)₂(H₂O)] + C₆H₆O₃ ⇌ [MoO₂(C₆H₅O₃)(OH)(H₂O)] + H₂O", "what": "Exchange of hydroxide, oxide or water for C₆H₆O₃, to give Mo(VI) with 1 × maltolate, at a net charge of 0", "ligand": {"name": "maltolate", "as_a_neutral_molecule": "C₆H₆O₃", "SMILES_without_its_movable_protons,_and_with_its_donors_numbered": "Cc1occc(=[O:1])c1[O-:2]"}, "about": "An equilibrium in water at 25 °C and infinite dilution, of the sort that decides what wet etches, cleans and polishes dissolve and keep in solution. A complex here has one central atom, and is given in its lowest form found, with whatever number of bound waters that has. Ions and ligands are crossed to fill series, so many of these species would really precipitate, polymerise or react further, or form too slowly to be seen, and none of that is considered.", "series": ["Exchange of hydroxide, oxide or water for C₆H₆O₃, to give M(VI) with 1 × maltolate, at a net charge of 0", "Exchange of hydroxide, oxide or water for L, with a charge of 0, to give Mo(VI) with 1 × L, at a net charge of 0", "Exchange of hydroxide, oxide or water for C₆H₆O₃, to give Mo(VI) with n × maltolate, at a net charge of 0", "Exchange of hydroxide, oxide or water for C₆H₆O₃, to give Mo(VI) with 1 × maltolate, at a net charge of q"], "method": {"solvent": "There are two models of the water, both inside a continuum. The fuller one gives each solute 12 explicit outer waters, beyond any that are bound to its centre. The other has no outer waters. The continuum has no hydrogen bonds, and hydrates small or highly charged ions too weakly, so without outer waters a reaction that neutralises charge is often too favourable by many powers of ten.", "structures": "The learned potential OrbMol-v2, with a cheap continuum and corrections from DFT, searched the number of bound waters, the donors, the protons' places, the shape and the conformation. The lowest forms were then relaxed in B3LYP-D4 by PySCF, in C-PCM water with SMD's radii, with def2-SVP on H to F, def2-TZVP on heavier atoms (less the main groups' f functions), and diffuse functions on N, chalcogens and halogens. They were ranked by their free energy in ωB97M-V, the main method, less 8 kJ/mol for each bound water, which is our estimate of its gain from outer waters. The lowest was given outer waters, as were any close second and any likely form with one or two more bound waters, which may last only among outer ones. The lowest of those was then taken, by that method and the potential's vibrations, or by DFT's own where those were in doubt. It's used in every method. The model with no outer waters uses the form from which that cluster was begun, which needn't be its own lowest. Except under its clusters, a species is described below as it is with no outer waters.", "outer_waters": "The learned potential searched about 250 arrangements of the outer waters on that form, and B3LYP-D4 relaxed the whole of the likeliest cluster in which the solute keeps its protons and ligands. Its vibrations are from one-sided differences of DFT's forces, less the potential's estimate of their anharmonic error. A solute X has the chemical potential of X(H₂O)₁₂, less that of (H₂O)₁₂ at a twelfth of the liquid's concentration. One minimum so stands for the liquid's many arrangements. Bound waters may come off as it relaxes, which leaves more than 12 outer ones, and those further ones are subtracted at water's own chemical potential. The solute's conformation isn't searched again among the waters, so it may keep an inner hydrogen bond that they would really open. A free ligand, or an ion with only water's ligands, usually has the mean of two or three independent searches. Any CCSD(T) value with outer waters is ωB97M-V's, plus what CCSD(T) changes in the reaction without them, in which each proton is for this counted as H₃O⁺ less H₂O. There is none if a species has another form among the waters.", "free_energies": "All methods share the terms for nuclear motion: a rigid rotor with B3LYP-D4's unscaled harmonic vibrations, from differences of its forces, with Grimme's free-rotor entropy for modes under about 100 cm⁻¹. Small imaginary wavenumbers, which waters' nearly free turns often give, count as real. The terms include the spin's multiplicity and the symmetry number, which for a complex and its clusters is that of its donors on the nearest ideal polyhedron, halved if it's chiral and its ligand isn't. A linear complex has the whole molecule's, if that is larger. Other forms, conformers and orbital degeneracy aren't counted. Solutes are at 1 mol/L, and water is the pure liquid.", "stand_ins": "So it searched again, with a closed-shell element standing in for the centre, for the outer waters of [MoO₂(OH)₂(H₂O)], and for the outer waters of [MoO₂(C₆H₅O₃)(OH)(H₂O)]. DFT relaxed both results with the real element, and the second was taken if it was clearly lower or a new form.", "energies": "Final energies are single points by PySCF, in the def2-TZVPD basis with density fitting, in SMD's continuum of water at 25 °C, with SMD18's radii for Br and I and at least 2 Å for each metal. Elements past Kr have def2's scalar-relativistic core potentials, and there is no other relativity, no spin–orbit coupling and no counterpoise correction. The second continuum is C-PCM, with 1.2 times the van der Waals radii (1.32 Å for H, and at least 2.4 Å for metals) and no surface tensions. The values in a vacuum are on the same structures. There most ions with two or more negative charges don't bind their last electrons, which only the basis holds in. CCSD(T) is a composite estimate of its basis limit in a vacuum, with ωB97M-V's solvation energy added: Hartree–Fock in quadruple zeta, MP2's correlation extrapolated from triple and quadruple zeta (both by PySCF), and Psi4's DLPNO-CCSD(T) less its local MP2 in triple zeta, with its normal cut-offs, but for a tight one on pairs and looser ones on triples. The bases are jun-cc-pV(n+d)Z for H, B to F and Al to Cl, cc-pwCVnZ for the d block, and aug-cc-pwCVnZ less its highest diffuse shell for the heavier p block, with core potentials from Cu on. The d block's outer cores and the heavier p block's d shells are correlated, and other cores are frozen. On 14 small reactions of ours, the local approximation was 0.014 eV (0.6% of their mean size) from canonical CCSD(T) on average, and at most 0.04 eV (3%), and bound every complex a little too weakly. The local approximation can err more for a metal's oxo ions than for other species. On seven such reactions it was within 0.04 eV of canonical CCSD(T) for four, and off by 1.0, 2.2 and 2.3 powers of ten for the rest, the last being for HMnO₄'s pKa with no outer waters, which it puts at −2.0 against the canonical −4.3 (about 50% off).", "water": "With outer waters, a water molecule's chemical potential is the step from (H₂O)₁₂ to (H₂O)₁₃, by the means of about 16 searches of each. Without them, it's that of one molecule in the continuum, at 55.34 mol/L.", "properties": "Charges, spins and Wiberg's bond orders are of ωB97M-V's orbitals in SMD, in intrinsic atomic orbitals that are built on the free atoms' Hartree–Fock orbitals. The frontier levels are that calculation's too, where the lowest empty one is often a diffuse state, and the dipole is about the centre of mass.", "tests": "Of 464 species that were searched again with twice the starts, 13 came out over 14 kJ/mol lower with outer waters, which is 2.5 powers of ten in a constant, and 13 as much higher. The largest fall was 25 kJ/mol. Of 925 searches of outer waters on ions that had several, 1 ended over 25 kJ/mol above their middle one, or the lower of two. Such a stray is left out, but wouldn't be noticed in a complex with a ligand, which nearly always has only one. In 189 reactions with no outer waters, ωB97M-V/def2-QZVPPD was 2.9 kJ/mol from the main method on average (4.2% of their free energies' mean size). In 189 reactions with no outer waters, ωB97M-V by Psi4 was 0.9 kJ/mol from the main method on average (1.3% of their free energies' mean size).", "runs": "The runs below include those on rival forms, whose warnings needn't apply to the forms that are used."}, "results": [{"model": "with 12 outer waters", "equation": "[MoO₂(OH)₂(H₂O)] + C₆H₆O₃ ⇌ [MoO₂(C₆H₅O₃)(OH)(H₂O)] + H₂O", "known_error": "We found too few measured constants of this sort to check it. As a rough guide, this is the check of our binding constants. Against 553 binding constants that were measured, or follow from measured constants, ωB97M-V's values with 12 outer waters were 2.5 powers of ten off on average (50% of their mean size), with a mean error of +1.8.", "scatter": "Independent searches of one solute's outer waters scatter by about 6 kJ/mol, which here is a standard deviation of about 1.4 in the value.", "log₁₀ K of exchange": {"ωB97M-V": 8.5, "PBE0-D3(BJ)": 6.9, "r²SCAN-D4": 8.1, "CCSD(T)": 10.0}, "agreement": "The 4 methods agree in sign, and span 3.1, or 36% of ωB97M-V's value. They share the structures and the model of the water, whose errors aren't in that spread."}, {"model": "with no outer waters", "equation": "[MoO₂(OH)₂(H₂O)] + C₆H₆O₃ ⇌ [MoO₂(C₆H₅O₃)(OH)(H₂O)] + H₂O", "known_error": "We found too few measured constants of this sort to check it. As a rough guide, this is the check of our binding constants. Against 553 binding constants that were measured, or follow from measured constants, ωB97M-V's values with no outer waters were 9.3 powers of ten off on average (185% of their mean size), with a mean error of +9.3.", "log₁₀ K of exchange": {"ωB97M-V": 5.7, "PBE0-D3(BJ)": 5.6, "r²SCAN-D4": 6.7, "LC-ωPBE-D3(BJ)": 5.9, "CCSD(T)": 7.2}, "agreement": "The 5 methods agree in sign, and span 1.6, or 28% of ωB97M-V's value. They share the structures and the model of the water, whose errors aren't in that spread.", "in_another_continuum": {"ωB97M-V in C-PCM": 6.8}}], "free_energy's_parts_kJ_per_mol": {"ωB97M-V energy in a vacuum": -56.3, "ωB97M-V SMD solvation": 1.6, "B3LYP-D4 nuclear motion, with spin and symmetry": 22.2, "total with no outer waters": -32.5, "ωB97M-V change to the model with outer waters": -15.8, "total with 12 outer waters": -48.3}, "species": [{"species": "[MoO₂(OH)₂(H₂O)]", "spin": "singlet", "coordination_number": 5, "shape": "distorted trigonal bipyramidal", "opposite_each_other": ["H₂O and O"], "bonds_to_the_centre": [{"donor": "O", "B3LYP-D4_lengths_Å": [1.7, 1.703], "ωB97M-V_bond_orders": [1.75, 1.68]}, {"donor": "OH", "B3LYP-D4_lengths_Å": [1.896, 1.897], "ωB97M-V_bond_orders": [0.8, 0.8]}, {"donor": "H₂O", "B3LYP-D4_lengths_Å": [2.483], "ωB97M-V_bond_orders": [0.14]}], "ωB97M-V_charges_e": {"Mo": 1.93, "O, on average": -0.63, "OH, on average": -0.39, "H₂O": 0.1}, "most_positive_proton": {"on": "O", "ωB97M-V_charge_e": 0.43, "B3LYP-D4_bond_length_Å": 0.971}, "ωB97M-V_levels_eV": {"highest filled": -11.196, "lowest empty": 0.038}, "ωB97M-V_dipole_D": 10.47, "ωB97M-V_SMD_solvation_energy_kJ_per_mol": -120.3, "CCSD_T1_diagnostic": 0.0241, "B3LYP-D4_zero_point_energy_kJ_per_mol": 149.5, "symmetry_number": 1, "searched": {"relaxations by the learned potential": 264, "constitutions ranked by DFT": 19, "forms that DFT began to relax": 7}, "other_forms": [{"form": "[MoO₂(OH)₂]", "spin": "singlet", "shape": "tetrahedral", "donors": {"O": 2, "OH": 2}, "free_energy_above_it_with_no_outer_waters_kJ_per_mol": {"ωB97M-V": -6.1, "PBE0-D3(BJ)": -9.2, "r²SCAN-D4": -2.3, "LC-ωPBE-D3(BJ)": -9.4}}, {"form": "[MoO₂(OH)₂(H₂O)₂]", "spin": "singlet", "shape": "octahedral", "donors": {"O": 2, "OH": 2, "H₂O": 2}, "free_energy_above_it_with_no_outer_waters_kJ_per_mol": {"ωB97M-V": 10.7, "PBE0-D3(BJ)": 14.3, "r²SCAN-D4": 7.0, "LC-ωPBE-D3(BJ)": 12.9}}], "forms_compared_with_outer_waters": {"about": "Each is from its own search, and as DFT left it. Their free energies are by ωB97M-V and the learned potential's vibrations, and are unsure by about 10 kJ/mol. ", "forms": [{"form": "[MoO₂(OH)₂(H₂O)]", "spin": "singlet", "shape": "trigonal bipyramidal", "donors": {"O": 2, "OH": 2, "H₂O": 1}, "free_energy_kJ_per_mol": 0}, {"form": "[MoO₂(OH)₂(H₂O)₂]", "spin": "singlet", "shape": "octahedral", "donors": {"O": 2, "OH": 2, "H₂O": 2}, "free_energy_kJ_per_mol": 9}]}, "its_clusters_with_outer_waters": [{"hydrogen_bonds_given_to_the_outer_waters": 4, "hydrogen_bonds_taken_from_them": 5, "ωB97M-V_charge_on_them_e": 0.09, "B3LYP-D4_bonds_to_the_centre_Å": {"O": [1.704, 1.709], "OH": [1.871, 1.904], "H₂O": [2.471]}, "ωB97M-V_chemical_potential_less_that_with_no_outer_waters_kJ_per_mol": 11.8}, {"hydrogen_bonds_given_to_the_outer_waters": 4, "hydrogen_bonds_taken_from_them": 5, "ωB97M-V_charge_on_them_e": 0.13, "B3LYP-D4_bonds_to_the_centre_Å": {"O": [1.706, 1.715], "OH": [1.875, 1.879], "H₂O": [2.465]}, "ωB97M-V_chemical_potential_less_that_with_no_outer_waters_kJ_per_mol": 10.9}]}, {"species": "C₆H₆O₃", "spin": "singlet", "the_ligands'_movable_protons_are_on": {"phenolic O": 1}, "most_positive_proton": {"on": "O", "ωB97M-V_charge_e": 0.414, "B3LYP-D4_bond_length_Å": 0.978}, "ωB97M-V_most_negative_donor's_charge_e": -0.65, "ωB97M-V_levels_eV": {"highest filled": -8.84, "lowest empty": 0.68}, "ωB97M-V_dipole_D": 6.13, "ωB97M-V_SMD_solvation_energy_kJ_per_mol": -30.5, "CCSD_T1_diagnostic": 0.0155, "B3LYP-D4_zero_point_energy_kJ_per_mol": 293.5, "symmetry_number": 1, "searched": {"relaxations by the learned potential": 132, "constitutions ranked by DFT": 2, "forms that DFT began to relax": 2}, "its_clusters_with_outer_waters": [{"hydrogen_bonds_given_to_the_outer_waters": 1, "hydrogen_bonds_taken_from_them": 3, "ωB97M-V_charge_on_them_e": -0.08, "ωB97M-V_chemical_potential_less_that_with_no_outer_waters_kJ_per_mol": 12.6}, {"hydrogen_bonds_given_to_the_outer_waters": 1, "hydrogen_bonds_taken_from_them": 4, "ωB97M-V_charge_on_them_e": -0.12, "ωB97M-V_chemical_potential_less_that_with_no_outer_waters_kJ_per_mol": 14.4}, {"hydrogen_bonds_given_to_the_outer_waters": 1, "hydrogen_bonds_taken_from_them": 3, "ωB97M-V_charge_on_them_e": -0.07, "ωB97M-V_chemical_potential_less_that_with_no_outer_waters_kJ_per_mol": 21.1}]}, {"species": "[MoO₂(C₆H₅O₃)(OH)(H₂O)]", "spin": "singlet", "coordination_number": 6, "shape": "distorted octahedral", "opposite_each_other": ["H₂O and O", "O and carbonyl O of C₆H₅O₃"], "bonds_to_the_centre": [{"donor": "phenolic O of C₆H₅O₃", "B3LYP-D4_lengths_Å": [2.014], "ωB97M-V_bond_orders": [0.56]}, {"donor": "carbonyl O of C₆H₅O₃", "B3LYP-D4_lengths_Å": [2.235], "ωB97M-V_bond_orders": [0.28]}, {"donor": "O", "B3LYP-D4_lengths_Å": [1.706, 1.709], "ωB97M-V_bond_orders": [1.71, 1.71]}, {"donor": "OH", "B3LYP-D4_lengths_Å": [1.909], "ωB97M-V_bond_orders": [0.78]}, {"donor": "H₂O", "B3LYP-D4_lengths_Å": [2.453], "ωB97M-V_bond_orders": [0.15]}], "ωB97M-V_charges_e": {"Mo": 1.87, "C₆H₅O₃": -0.33, "O, on average": -0.62, "OH": -0.39, "H₂O": 0.1}, "most_positive_proton": {"on": "O", "ωB97M-V_charge_e": 0.426, "B3LYP-D4_bond_length_Å": 0.971}, "ωB97M-V_levels_eV": {"highest filled": -8.9, "lowest empty": 0.078}, "ωB97M-V_dipole_D": 16.31, "ωB97M-V_SMD_solvation_energy_kJ_per_mol": -118.4, "CCSD_T1_diagnostic": 0.0216, "B3LYP-D4_zero_point_energy_kJ_per_mol": 384.5, "symmetry_number": 0.5, "searched": {"relaxations by the learned potential": 176, "constitutions ranked by DFT": 27, "forms that DFT began to relax": 9}, "other_forms": [{"form": "[MoO₂(C₆H₅O₃)(OH)]", "spin": "singlet", "shape": "trigonal bipyramidal", "donors": {"carbonyl O of C₆H₅O₃": 1, "phenolic O of C₆H₅O₃": 1, "OH": 1, "O": 2}, "free_energy_above_it_with_no_outer_waters_kJ_per_mol": {"ωB97M-V": 3.6, "PBE0-D3(BJ)": -1.3, "r²SCAN-D4": 5.7, "LC-ωPBE-D3(BJ)": 0.4}}], "B3LYP-D4_harmonic_wavenumbers_cm⁻¹": "61 73 90 106 124 160 166 176 186 196 223 226 237 248 278 308 353 359 374 457 496 531 536 544 552 557 610 632 749 762 766 843 865 908 943 966 969 1034 1069 1107 1220 1277 1297 1371 1400 1415 1418 1503 1549 1587 1603 1661 3037 3110 3170 3233 3253 3751 3765 3828", "B3LYP-D4_atoms_Å": "Mo 0.000 0.000 0.000; C 3.116 0.524 3.921; C 2.426 -0.689 3.419; O 2.675 -1.813 4.133; C 2.142 -2.997 3.823; C 1.304 -3.168 2.762; C 0.996 -2.030 1.969; O 0.234 -2.013 0.942; C 1.587 -0.772 2.333; O 1.268 0.251 1.544; H 2.811 0.734 4.959; H 2.870 1.387 3.291; H 4.207 0.370 3.916; H 2.456 -3.785 4.508; H 0.887 -4.149 2.536; O 0.456 1.447 -0.787; O -0.615 -1.060 -1.464; O 2.106 -0.826 -0.950; O -1.461 0.354 0.808; H 2.883 -0.475 -0.486; H 2.189 -1.791 -0.882; H -1.110 -1.871 -1.260", "its_clusters_with_outer_waters": [{"hydrogen_bonds_given_to_the_outer_waters": 3, "hydrogen_bonds_taken_from_them": 3, "ωB97M-V_charge_on_them_e": 0.09, "B3LYP-D4_bonds_to_the_centre_Å": {"phenolic O of C₆H₅O₃": [2.041], "carbonyl O of C₆H₅O₃": [2.228], "O": [1.711, 1.72], "OH": [1.881], "H₂O": [2.319]}, "ωB97M-V_chemical_potential_less_that_with_no_outer_waters_kJ_per_mol": 2.6}], "the_first_cluster's_B3LYP-D4_atoms_Å": "Mo 0.000 0.000 0.000; C 4.114 0.024 2.955; C 3.371 -1.109 2.351; O 3.947 -2.317 2.564; C 3.439 -3.454 2.086; C 2.302 -3.487 1.336; C 1.647 -2.256 1.066; O 0.595 -2.117 0.355; C 2.206 -1.052 1.623; O 1.531 0.062 1.348; H 4.159 -0.087 4.051; H 3.630 0.976 2.713; H 5.149 0.037 2.575; H 4.037 -4.324 2.360; H 1.917 -4.431 0.951; O 0.131 1.673 -0.376; O -0.802 -0.696 -1.552; O 1.895 -0.282 -1.307; O -1.275 -0.088 1.138; H 2.713 0.163 -0.987; H 2.189 -1.128 -1.709; H -0.802 -1.672 -1.811; O 1.633 2.675 2.437; H 1.668 1.775 2.055; H 2.139 3.248 1.816; O 4.621 -0.009 -3.133; H 5.513 0.078 -3.544; H 4.680 0.393 -2.242; O 2.998 4.397 0.717; H 2.845 4.016 -0.175; H 3.957 4.351 0.845; O 3.180 -2.252 -2.716; H 3.834 -1.533 -2.920; H 3.682 -2.978 -2.315; O 2.259 3.016 -1.581; H 2.353 2.618 -2.484; H 1.473 2.572 -1.193; O 1.067 -2.549 -4.368; H 1.919 -2.526 -3.864; H 1.235 -3.066 -5.169; O -1.024 3.385 2.345; H -1.164 3.975 3.100; H -0.064 3.149 2.385; O 2.520 1.697 -3.977; H 1.713 1.128 -4.010; H 3.257 1.083 -3.767; O 0.222 0.118 -4.087; H 0.521 -0.785 -4.333; H -0.148 -0.012 -3.189; O 7.069 0.190 -4.388; H 7.817 -0.096 -3.839; H 7.286 1.103 -4.635; O -0.761 -3.172 -2.429; H -0.108 -3.062 -3.165; H -0.321 -3.747 -1.784; O 4.105 1.186 -0.649; H 3.555 1.978 -0.862; H 4.348 1.263 0.285"}], "run_times": ["a search by a learned potential (OrbMol-v2, with a cheap continuum), with single points by B3LYP-D4 in C-PCM water in PySCF, 3 runs (3 to 15 atoms): 18 to 154 s each on 8 vCPUs (AMD EPYC).", "relaxation of the likeliest forms by B3LYP-D4 in C-PCM water, in PySCF, 3 runs (13 to 25 atoms): 57 to 729 s each on 8 vCPUs (AMD EPYC, Intel Xeon).", "a search by a learned potential (OrbMol-v2, with a cheap continuum), with single points and forces by B3LYP-D4 in C-PCM water in PySCF, 2 runs (16 to 28 atoms): 176 to 1,560 s each on 8 vCPUs (AMD EPYC).", "relaxation of the likeliest forms by B3LYP-D4 in C-PCM water, in PySCF, 2 runs (3 to 15 atoms): 17 to 198 s each on 4 vCPUs (AMD EPYC, Intel Xeon).", "vibrations by B3LYP-D4 in C-PCM water, in PySCF, 3 runs (3 to 10 atoms): 5 to 217 s each on 4 vCPUs (AMD EPYC).", "def2-TZVPD single points in PySCF, in four functionals in SMD water, and in ωB97M-V also in C-PCM and a vacuum, 11 runs (3 to 22 atoms): 11 to 1,440 s each on 4 vCPUs (AMD EPYC, Intel Xeon).", "vibrations by B3LYP-D4 in C-PCM water, in PySCF, 4 runs (13 to 22 atoms): 159 to 705 s each on 16 vCPUs (AMD EPYC).", "a search for forms with more bound waters by a learned potential (OrbMol-v2, with a cheap continuum), with single points by B3LYP-D4 in C-PCM water in PySCF, 2 runs (16 to 25 atoms): 39 to 82 s each on 8 vCPUs (AMD EPYC, Intel Xeon).", "a search of outer waters by a learned potential (OrbMol-v2, with a cheap continuum), 8 runs (46 to 58 atoms): 520 to 1,312 s each on 32 vCPUs (AMD EPYC, Intel Xeon).", "relaxation with outer waters by B3LYP-D4 in C-PCM water, in PySCF, 13 runs (46 to 58 atoms): 554 to 1,649 s each on 16 vCPUs (AMD EPYC, Intel Xeon).", "a search of outer waters by a learned potential (OrbMol-v2, with a cheap continuum), with a closed-shell stand-in for the centre, 5 runs (46 to 58 atoms): 725 to 1,506 s each on 32 vCPUs (AMD EPYC, Intel Xeon).", "def2-TZVPD single points in PySCF, in three functionals in SMD water, 7 runs (46 to 51 atoms): 885 to 1,669 s each on 16 vCPUs (AMD EPYC, Intel Xeon).", "vibrations with outer waters by B3LYP-D4 in C-PCM water, in PySCF, 13 runs (46 to 58 atoms): 984 to 3,158 s each on 32 vCPUs (AMD EPYC, Intel Xeon).", "def2-TZVPD single points in PySCF, in three functionals in SMD water (58 atoms): 1,588 s on 32 vCPUs (AMD EPYC)."]}